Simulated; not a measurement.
{"formula": "LaPtGe", "space_group": "I4_1md", "property": "phonon-limited electrical resistivity", "method": {"name": "Harmonic phonons and their coupling to the electrons by linear response in PBEsol, with spin–orbit coupling, and then the Boltzmann equation, whose result our own script scales to the converged plasma energy", "program": "dft", "known_error": "In our tests on 16 heavy metals it gave 0.6 to 1.3 times the measured resistivities, and typically 0.85 times."}, "notes": ["The mesh of phonons stands for a supercell 12 Å wide. The electrons' smearing of 0.4 eV, with which the phonons were calculated, can hide a weak charge-density wave. For the sums over the Fermi surface, the phonons and their coupling were interpolated onto a much denser mesh.", "The resistivity that is given without an axis is the inverse of the conductivity's mean over directions, the mean free path is a mean too, and the plasma energy a root mean square.", "In our tests on 19 superconductors, which were without spin–orbit coupling, λ in PBEsol missed the value inferred from experiment by a factor of 1.4 on average.", "It's in PBEsol since we don't run r²SCAN's linear response with spin–orbit coupling."], "caution": "Some of these results are doubtful; see the notes after them.", "values": {"resistivity_300K_microohm_cm": 130, "resistivity_by_axis_300K_microohm_cm": {"a": 140, "c": 120}, "resistivity_rise_300K_percent_per_K": 0.34, "resistivity_77K_microohm_cm": 28, "resistivity_of_8nm_wire_along_best_of_three_axes_300K_microohm_cm": 140, "current_weighted_mean_free_path_300K_nm": 2.0, "drude_lifetime_300K_fs": 4.5, "electronic_thermal_conductivity_by_wiedemann_franz_300K_W_per_m_K": 5.7, "plasma_energy_eV": 2.9, "plasma_energy_by_axis_eV": {"a": 3.0, "c": 2.8}, "root_mean_square_fermi_speed_1e6_m_per_s": 0.35, "states_of_both_spins_at_fermi_level_per_eV_per_atom": 0.59, "electron_phonon_coupling_lambda": 0.86, "transport_electron_phonon_coupling": 0.95, "phonon_energy_below_which_half_of_the_transport_coupling_lies_meV": 8.0, "phonon_energy_below_which_half_of_the_resistivity_at_77K_lies_meV": 7.6}, "measured": ["Measured: electron–phonon coupling constant 0.67 (tetragonal LaPtSi-type, ordered ternary variant of alpha-ThSi2, by McMillan's formula, specific heat and Tc)."], "structure": {"cell": {"a": 4.289, "c": 15.044}, "sites": [["La", "4a", 0, 0, 0], ["Pt", "4a", 0, 0, 0.4146], ["Ge", "4a", 0, 0, 0.5808]], "relaxed_in": "r²SCAN", "starting_structure": "a calculated one from the Materials Project"}, "ground_state": {"method": "r²SCAN", "program": "dft", "energy_above_hull_meV_per_atom": 0, "magnetic_order": "none"}, "notes_on_the_results": {"notes": ["The values aren't for the structure given, but for the one to which it relaxes again in PBEsol without spin–orbit coupling, where its volume is 2.8% smaller.", "In μΩ cm, the resistivity is 1207 times the transport coupling, λ_tr, over the square of the plasma energy in eV, times 0.99 for how fully 300 K excites the phonons, and times 0.96 for the rest: the current favours the states that scatter least, and the bands change within kT of the Fermi level. The rise with temperature and the value at 77 K are by Ziman's formula, which at 77 K lay 10 to 80% above the full Boltzmann equation in our tests.", "The mean free path is so short that a real crystal's resistivity would begin to saturate, below the value given. The wire is a square one along c, the best of three directions at right angles, whose walls scatter every electron diffusely. Wires in other directions may differ: in our two tests on cubic metals, they gave up to 7% more in NiAl, and about twice as much in ReO₃.", "The mean free path isn't scaled to the converged plasma energy, and its convergence with the mesh for the Fermi surface wasn't checked. With an eighth of the points on the mesh for the Fermi surface, the resistivity comes out 2% lower, and the wire's differs by 1%. The full mesh's density of states is within 3% of the converged one. The phonons' own mesh wasn't refined. The phonons were calculated directly at none of the wavevectors that would double the primitive cell, so an instability there could be missed."]}, "run_times": {"this_property": ["PBEsol single point, 2 runs (6 atoms): 6 s (64 k-points) and 22 s (800 k-points) on 4 vCPUs (Intel Xeon).", "PBEsol relaxation (6 atoms, 288 k-points, 5 steps): 15 s on 4 vCPUs (Intel Xeon).", "PBEsol+SOC DFPT electron–phonon coupling with its ground state, Boltzmann resistivity and Eliashberg equations (6 atoms, 243 k-points, 9-point q-mesh, 4,608-point fine k- and q-mesh): 56 min on 60 vCPUs (Intel Xeon).", "Together these used 56 vCPU-hours."]}}